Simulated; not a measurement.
{"formula": "HgIn4I2Br2", "space_group": "C2/m", "property": "effective masses", "method": {"name": "r²SCAN+rVV10 without spin–orbit coupling or phonons, as the bare bands' conductivity masses, averaged over each edge's carriers at 300 K", "program": "The DFT code and BoltzTraP2 26.3.1", "known_error": "In our tests against HSE06 with spin–orbit coupling, r²SCAN's mean masses were 8% off for the electrons of 12 semiconductors and 13% off for the holes of nine, which were mostly too light."}, "notes": ["A carrier's mass is the harmonic mean over directions.", "The distance to the next band is the least at one k-point, among the states within 0.1 eV of the edge.", "Spin–orbit coupling on its heavy atoms can change the masses markedly.", "Coordinates of k are in the reciprocal axes of the conventional cell.", "The remaining notes are on the crystal's structure and ground state.", "With spin–orbit coupling a gap in r²SCAN+rVV10 is usually too narrow, so it needn't be nearer the real one than the gap without."], "caution": "The crystal's structure or ground state is in some doubt; see the notes after the results.", "structure": {"cell": {"a": 20.469, "b": 4.67, "c": 6.525, "beta": 103.59}, "sites": [["Hg", "2a", 0, 0, 0], ["In", "4i", 0.2592, 0, 0.3122], ["In", "4i", 0.4596, 0, 0.252], ["I", "4i", 0.1101, 0, 0.5337], ["Br", "4i", 0.3271, 0, 0.9415]], "relaxed_in": "r²SCAN+rVV10", "starting_structure": "a calculated one from the Alexandria database"}, "values": {"electron_mass_mₑ": 0.42, "electron_masses_by_direction_mₑ": {"at 22° from c": 0.21, "along b": 0.61, "at 17° from [101]": 1.6}, "electron_density_of_states_mass_mₑ": 1.4, "effective_density_of_conduction_states_at_300_K_per_cm3": 4.1e+19, "conduction_bottom_at": "near k = (0.28, 0.4, 0.06)", "distance_to_the_next_conduction_band_eV": 0.55, "hole_mass_mₑ": 0.23, "hole_masses_by_direction_mₑ": {"along b": 0.15, "at 2° from c": 0.16, "at 2° from the normal to the bc plane": 6.0}, "hole_density_of_states_mass_mₑ": 0.57, "effective_density_of_valence_states_at_300_K_per_cm3": 1.1e+19, "valence_top_at": "zone-boundary point k = (0, 0, 0.5)", "distance_to_the_next_valence_band_eV": 1.12}, "ground_state": {"method": "r²SCAN+rVV10", "program": "dft", "energy_above_hull_meV_per_atom": 34, "magnetic_order": "none"}, "notes_on_the_results": {"notes": ["The remaining notes are on the crystal's structure and ground state.", "In r²SCAN+rVV10, a gap as narrow as this crystal's is often half the real one, or less."]}, "run_times": {"this_property": ["r²SCAN+rVV10 single point with band energies, 5 runs (9 atoms, 80 k-points): from 14 s (bands at 58 k-points) to 34 s (bands at 320 k-points) on 16 vCPUs (Intel Xeon), summing to 1.7 min.", "r²SCAN+rVV10 single point with band energies, 2 runs (9 atoms, 80 k-points): 13 s (bands at 14 k-points) and 14 s (bands at 1 k-point) on 4 vCPUs (Intel Xeon).", "BoltzTraP2, band interpolation and Boltzmann transport (9 atoms, 2 bands, 554 irreducible k-points): 25 s on 4 vCPUs (Intel Xeon).", "Together these used 31 vCPU-minutes."]}}